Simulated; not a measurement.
{"formula": "Sr2Bi2O5", "space_group": "P2_1/m", "property": "infrared spectrum", "method": {"name": "r²SCAN, from the harmonic vibrations at Γ and the Born charges", "program": "dft", "known_error": "In our tests of r²SCAN on 200 measured infrared and Raman lines of 41 crystals, half of the frequencies were within 1.6% and nine in ten within 7%, soft ones worst, but no intensity was compared with a measurement."}, "notes": ["By symmetry, the optical modes are 16Ag + 11Bg, seen in Raman spectra alone; and 10Au + 14Bu, seen in infrared spectra alone.", "Only a few kinds of bond are examined in naming a mode's motion, so it may also stretch others.", "The lines are at their harmonic, transverse frequencies. Stability away from Γ wasn't calculated. Intensities are areas, averaged over directions and for a mole of the formula as it's written. A relative one has the largest as 100, and is null where symmetry forbids the line. Brackets give the direction of the field that is absorbed. Only the main shares of the kinetic energy are given.", "The values leave out spin–orbit coupling."], "structure": {"cell": {"a": 7.433, "b": 6.186, "c": 7.666, "beta": 104.49}, "sites": [["Sr", "2e", 0.1058, 0.25, 0.1495], ["Sr", "2e", 0.1325, 0.25, 0.6579], ["Bi", "2e", 0.617, 0.25, 0.0364], ["Bi", "2e", 0.6333, 0.25, 0.5256], ["O", "2e", 0.5162, 0.25, 0.7518], ["O", "4f", 0.1719, 0.5106, 0.4091], ["O", "4f", 0.1865, 0.5106, 0.9276]], "relaxed_in": "r²SCAN", "starting_structure": "a calculated one from the Materials Project"}, "values": {"infrared_active_lines": 24, "strongest_line_cm-1": 521, "its_intensity_km_per_mol": 1599, "total_intensity_km_per_mol": 5568, "highest_polar_longitudinal_frequency_cm-1": 668, "lines": [{"frequency_cm-1": 42, "symmetry": "Ag", "relative_intensity": null, "raman_active": true, "kinetic_energy": "Bi 93%", "motion": "shifts Bi₂O₅ groups"}, {"frequency_cm-1": 64, "symmetry": "Ag", "relative_intensity": null, "raman_active": true, "kinetic_energy": "Bi 68%, Sr 22%", "motion": "turns Bi₂O₅ groups"}, {"frequency_cm-1": 65, "symmetry": "Bu (⊥ b)", "relative_intensity": 0, "raman_active": false, "kinetic_energy": "Bi 69%, Sr 22%", "motion": "turns Bi₂O₅ groups"}, {"frequency_cm-1": 68, "symmetry": "Au (∥ b)", "relative_intensity": 0, "raman_active": false, "kinetic_energy": "Bi 92%", "motion": "turns Bi₂O₅ groups"}, {"frequency_cm-1": 71, "symmetry": "Bg", "relative_intensity": null, "raman_active": true, "kinetic_energy": "Bi 83%", "motion": "shifts Bi₂O₅ groups"}, {"frequency_cm-1": 87, "symmetry": "Bu (⊥ b)", "relative_intensity": 0, "raman_active": false, "kinetic_energy": "Sr 58%, Bi 33%"}, {"frequency_cm-1": 89, "symmetry": "Bg", "relative_intensity": null, "raman_active": true, "kinetic_energy": "Bi 91%", "motion": "turns Bi₂O₅ groups"}, {"frequency_cm-1": 89, "symmetry": "Ag", "relative_intensity": null, "raman_active": true, "kinetic_energy": "Bi 82%", "motion": "shifts Bi₂O₅ groups"}, {"frequency_cm-1": 103, "symmetry": "Au (∥ b)", "relative_intensity": 2, "raman_active": false, "kinetic_energy": "O 48%, Sr 45%"}, {"frequency_cm-1": 113, "symmetry": "Ag", "relative_intensity": null, "raman_active": true, "kinetic_energy": "Sr 89%"}, {"frequency_cm-1": 123, "symmetry": "Au (∥ b)", "relative_intensity": 0, "raman_active": false, "kinetic_energy": "Sr 66%, Bi 18%, O 16%"}, {"frequency_cm-1": 123, "symmetry": "Bu (⊥ b)", "relative_intensity": 0, "raman_active": false, "kinetic_energy": "Sr 57%, Bi 40%"}, {"frequency_cm-1": 126, "symmetry": "Ag", "relative_intensity": null, "raman_active": true, "kinetic_energy": "Sr 81%, Bi 17%"}, {"frequency_cm-1": 127, "symmetry": "Bg", "relative_intensity": null, "raman_active": true, "kinetic_energy": "Sr 82%, O 17%"}, {"frequency_cm-1": 131, "symmetry": "Bg", "relative_intensity": null, "raman_active": true, "kinetic_energy": "O 55%, Sr 44%"}, {"frequency_cm-1": 133, "symmetry": "Ag", "relative_intensity": null, "raman_active": true, "kinetic_energy": "Bi 67%, Sr 27%", "motion": "bends Bi₂O₅ groups"}, {"frequency_cm-1": 141, "symmetry": "Ag", "relative_intensity": null, "raman_active": true, "kinetic_energy": "Sr 65%, Bi 29%"}, {"frequency_cm-1": 146, "symmetry": "Bu (⊥ b)", "relative_intensity": 3, "raman_active": false, "kinetic_energy": "Bi 56%, Sr 33%", "motion": "bends Bi₂O₅ groups"}, {"frequency_cm-1": 150, "symmetry": "Au (∥ b)", "relative_intensity": 1, "raman_active": false, "kinetic_energy": "O 59%, Sr 33%", "motion": "bends Bi₂O₅ groups"}, {"frequency_cm-1": 158, "symmetry": "Bu (⊥ b)", "relative_intensity": 8, "raman_active": false, "kinetic_energy": "Sr 70%, Bi 26%"}, {"frequency_cm-1": 174, "symmetry": "Bg", "relative_intensity": null, "raman_active": true, "kinetic_energy": "O 83%", "motion": "bends Bi₂O₅ groups"}, {"frequency_cm-1": 181, "symmetry": "Ag", "relative_intensity": null, "raman_active": true, "kinetic_energy": "Sr 92%"}, {"frequency_cm-1": 182, "symmetry": "Bu (⊥ b)", "relative_intensity": 0, "raman_active": false, "kinetic_energy": "Sr 87%"}, {"frequency_cm-1": 185, "symmetry": "Au (∥ b)", "relative_intensity": 16, "raman_active": false, "kinetic_energy": "O 83%, Sr 17%"}, {"frequency_cm-1": 190, "symmetry": "Bg", "relative_intensity": null, "raman_active": true, "kinetic_energy": "Sr 50%, O 45%"}, {"frequency_cm-1": 208, "symmetry": "Au (∥ b)", "relative_intensity": 10, "raman_active": false, "kinetic_energy": "O 89%"}, {"frequency_cm-1": 216, "symmetry": "Bg", "relative_intensity": null, "raman_active": true, "kinetic_energy": "O 94%", "motion": "turns Bi₂O₅ groups"}, {"frequency_cm-1": 225, "symmetry": "Au (∥ b)", "relative_intensity": 0, "raman_active": false, "kinetic_energy": "O 100%", "motion": "bends Bi₂O₅ groups"}, {"frequency_cm-1": 250, "symmetry": "Bg", "relative_intensity": null, "raman_active": true, "kinetic_energy": "O 100%", "motion": "bends Bi₂O₅ groups"}, {"frequency_cm-1": 253, "symmetry": "Bu (⊥ b)", "relative_intensity": 31, "raman_active": false, "kinetic_energy": "O 83%, Sr 16%", "motion": "bends Bi₂O₅ groups"}, {"frequency_cm-1": 254, "symmetry": "Ag", "relative_intensity": null, "raman_active": true, "kinetic_energy": "O 90%", "motion": "bends Bi₂O₅ groups"}, {"frequency_cm-1": 274, "symmetry": "Bg", "relative_intensity": null, "raman_active": true, "kinetic_energy": "O 98%", "motion": "bends Bi₂O₅ groups"}, {"frequency_cm-1": 276, "symmetry": "Au (∥ b)", "relative_intensity": 0, "raman_active": false, "kinetic_energy": "O 99%", "motion": "bends Bi₂O₅ groups"}, {"frequency_cm-1": 278, "symmetry": "Ag", "relative_intensity": null, "raman_active": true, "kinetic_energy": "O 87%"}, {"frequency_cm-1": 285, "symmetry": "Bu (⊥ b)", "relative_intensity": 13, "raman_active": false, "kinetic_energy": "O 86%", "motion": "bends Bi₂O₅ groups"}, {"frequency_cm-1": 319, "symmetry": "Ag", "relative_intensity": null, "raman_active": true, "kinetic_energy": "O 96%", "motion": "bends Bi₂O₅ groups"}, {"frequency_cm-1": 319, "symmetry": "Bu (⊥ b)", "relative_intensity": 29, "raman_active": false, "kinetic_energy": "O 92%", "motion": "bends Bi₂O₅ groups"}, {"frequency_cm-1": 330, "symmetry": "Ag", "relative_intensity": null, "raman_active": true, "kinetic_energy": "O 96%", "motion": "bends Bi₂O₅ groups"}, {"frequency_cm-1": 347, "symmetry": "Bu (⊥ b)", "relative_intensity": 8, "raman_active": false, "kinetic_energy": "O 96%"}, {"frequency_cm-1": 364, "symmetry": "Bu (⊥ b)", "relative_intensity": 0, "raman_active": false, "kinetic_energy": "O 96%", "motion": "bends Bi₂O₅ groups"}, {"frequency_cm-1": 378, "symmetry": "Ag", "relative_intensity": null, "raman_active": true, "kinetic_energy": "O 98%", "motion": "bends Bi₂O₅ groups"}, {"frequency_cm-1": 521, "symmetry": "Au (∥ b)", "relative_intensity": 100, "raman_active": false, "kinetic_energy": "O 93%", "motion": "stretches Bi–O antisymmetrically"}, {"frequency_cm-1": 525, "symmetry": "Bu (⊥ b)", "relative_intensity": 67, "raman_active": false, "kinetic_energy": "O 94%", "motion": "stretches Bi–O antisymmetrically"}, {"frequency_cm-1": 534, "symmetry": "Ag", "relative_intensity": null, "raman_active": true, "kinetic_energy": "O 95%", "motion": "stretches Bi–O"}, {"frequency_cm-1": 545, "symmetry": "Au (∥ b)", "relative_intensity": 2, "raman_active": false, "kinetic_energy": "O 94%", "motion": "stretches Bi–O antisymmetrically"}, {"frequency_cm-1": 549, "symmetry": "Bg", "relative_intensity": null, "raman_active": true, "kinetic_energy": "O 93%", "motion": "stretches Bi–O antisymmetrically"}, {"frequency_cm-1": 557, "symmetry": "Bg", "relative_intensity": null, "raman_active": true, "kinetic_energy": "O 93%", "motion": "stretches Bi–O antisymmetrically"}, {"frequency_cm-1": 615, "symmetry": "Bu (⊥ b)", "relative_intensity": 21, "raman_active": false, "kinetic_energy": "O 96%", "motion": "stretches Bi–O"}, {"frequency_cm-1": 624, "symmetry": "Bu (⊥ b)", "relative_intensity": 33, "raman_active": false, "kinetic_energy": "O 96%", "motion": "stretches Bi–O symmetrically"}, {"frequency_cm-1": 633, "symmetry": "Ag", "relative_intensity": null, "raman_active": true, "kinetic_energy": "O 96%", "motion": "stretches Bi–O"}, {"frequency_cm-1": 652, "symmetry": "Ag", "relative_intensity": null, "raman_active": true, "kinetic_energy": "O 95%", "motion": "stretches Bi–O symmetrically"}]}, "ground_state": {"method": "r²SCAN", "program": "dft", "energy_above_hull_meV_per_atom": 0, "magnetic_order": "none"}, "notes_on_the_results": {"notes": ["The Born charges, as means over directions and each element's atoms, are 2.58 for Sr, 2.68 for Bi and −2.11 for O. A line's dipole needn't follow from the mean Born charges, since their principal values run from 1.90 to 3.10 for Bi and from −4.50 to −1.22 for O.", "The remaining notes are on the crystal's structure and ground state.", "Without spin–orbit coupling, a wide gap in r²SCAN of an oxide of Bi is typically within about 10% of the measured edge of absorption."]}, "run_times": {"this_property": ["r²SCAN DFPT Γ-point phonons, permittivity and Born charges with their ground state (18 atoms, 48 k-points, further k-points of its own for the field's response): 92 s on 16 vCPUs (AMD EPYC)."]}}